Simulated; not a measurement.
{"formula": "VSiF6", "space_group": "R-3", "property": "surface energy and band edges", "of": {"face": "(1 0 -1 4)", "termination": "F, with F at 0.62 Å and VSiF2 at 1.46 Å beneath it as cut"}, "method": {"name": "r²SCAN+U (U = 1 eV on V) on a slab, with HSE06 for the band edges that are marked so", "program": "dft", "known_error": "Magnets with a gap are untested, and on ten faces of other crystals ionisation energies were on average 0.8 eV too low in r²SCAN and 0.4 eV off in HSE06, and up to 1.7 and 1.1 too low. No slab in those tests had a U."}, "notes": ["The slab was started in the crystal's magnetic order, and no other was tried at the face.", "The band edges are the crystal's own, and leave out the face's states in the gap.", "The moments are sizes, for each element's outermost atoms, however deep those lie. Each is within a sphere whose radius is about 0.4 of its atom's shortest bond, so a change in that bond at the face changes the value by that alone.", "The cut isn't flat, but goes round some atoms.", "The cut breaks 11.3 V–F (2.09 Å) bonds per nm², for the two new faces together.", "With a U, the d or f electrons at a face may have several states, and no other was sought.", "The slab is bare and stoichiometric. A learned potential (PET-OMat) chose its cut and starting positions, from which r²SCAN+U relaxed it, with its middle held. A reconstruction may have been missed.", "The remaining notes are on the crystal's structure and ground state.", "In our tests on five chlorides and bromides, the gap in r²SCAN with a U was up to 1.5 eV too narrow. We have tested no fluoride, whose gap may be several eV too narrow.", "r²SCAN+U can choose the wrong magnetic order, or give one to a crystal that really has none."], "caution": "The crystal's structure or ground state is in some doubt; see the notes after the results.", "structure": {"cell": {"a": 4.933, "c": 13.118}, "sites": [["V", "3a", 0, 0, 0], ["Si", "3b", 0, 0, 0.5], ["F", "18f", 0.027, 0.2925, 0.5744]], "relaxed_in": "r²SCAN+U (U = 1 eV on V)", "starting_structure": "a calculated one from the Alexandria database", "slab": {"atoms": 48, "thickness_A": 15.6, "surface_cell": {"a": 4.93, "b": 7.18, "gamma": 90.0}}}, "values": {"surface_energy_J_per_m2": 0.97, "ionisation_energy_eV": 5.95, "electron_affinity_eV": 2.12, "ionisation_energy_hse06_eV": 6.63, "electron_affinity_hse06_eV": 1.61, "gap_at_face_eV": 1.93, "filled_surface_states_above_valence_top_eV": 0.26, "empty_surface_states_below_conduction_bottom_eV": 1.64, "tensile_surface_stress_averaged_over_directions_N_per_m": 0.5, "outer_atoms_move_out_from_slab_middle_A": {"F": -0.04}, "moment_within_spheres_of_topmost_atoms_μB": {"V": 2.25}, "their_moment_within_spheres_in_the_crystal_μB": {"V": 2.31}}, "ground_state": {"method": "r²SCAN+U", "program": "dft", "energy_above_hull_meV_per_atom": 0, "magnetic_order": "ferromagnetic", "kind_of_order_is_decided_in_this_method": false}, "notes_on_the_results": {"notes": ["The remaining notes are on the crystal's structure and ground state.", "The magnetic order is undecided, since the lowest states are too close to rank with confidence.", "The gap depends on the order: in r²SCAN+U and on the same k-points, another state, with opposed spins and no net moment, has a gap that is 0.12 eV wider."]}, "run_times": {"this_property": ["The learned potential PET-OMat, first guess at the structure, which DFT may not use (8 atoms): 9 s on 4 vCPUs (AMD EPYC).", "The learned potential PET-OMat, screening and relaxations of candidate slabs, 3 runs (at most 96 atoms): from 56 s (1 face) to 8.4 min (14 faces) on 16 vCPUs, summing to 11 min.", "r²SCAN+U relaxation in a fixed cell, 6 runs (spin-polarised, cell with vacuum): from 25 s (24 atoms, 16 k-points, 5 steps) to 44 s (40 atoms, 12 k-points, 6 steps) on 16 vCPUs (AMD EPYC), summing to 3.6 min.", "r²SCAN+U single point, 9 runs (spin-polarised, cell with vacuum): from 10 s (24 atoms, 9 k-points) to 41 s (64 atoms, 12 k-points) on 16 vCPUs (AMD EPYC), summing to 3.4 min.", "r²SCAN+U single point, 3 runs (8 atoms, spin-polarised): from 11 s (150 k-points) to 14 s (140 k-points) on 4 vCPUs (AMD EPYC), summing to 36 s.", "r²SCAN+U single point with band energies, 3 runs (spin-polarised, cell with vacuum): from 72 s (40 atoms, 20 k-points, bands at 38 k-points) to 88 s (64 atoms, 12 k-points, bands at 29 k-points) on 16 vCPUs (AMD EPYC), summing to 4.0 min.", "r²SCAN+U single point with band energies, 2 runs (8 atoms, bands at 1 k-point, spin-polarised): 5 s (4×4×4 k-mesh) and 7 s (98 k-points) on 4 vCPUs (AMD EPYC).", "HSE06 single point (8 atoms, 4×4×4 k-mesh, spin-polarised): 12 s on 16 vCPUs (AMD EPYC).", "HSE06 single point, 3 runs (spin-polarised, cell with vacuum): from 61 s (24 atoms, 9 k-points) to 1.8 min (40 atoms, 6 k-points) on 16 vCPUs (AMD EPYC), summing to 4.2 min.", "Together these used 7.0 vCPU-hours.", "These runs were for 3 cuts of its faces together."]}}